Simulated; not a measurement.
{"fragment": "CHC", "formula": "C2H", "face": "Al₃Ta(110)", "about": "Part of a network of reactions for the thermal atomic layer deposition of Al3Ta on itself. The slab was cut from the crystal at rev-vdW-DF2's lattice (a = 3.846, c = 8.550 Å), and is 8.1 Å thick, with its lowest 57% of atoms held and Al outermost. In rev-vdW-DF2 it had the lowest surface energy of 23 endings of 9 low-index faces that aren't polar, each in its smallest cell, at chemical potentials midway between those of the film's equilibria with its two neighbouring solids. In rev-vdW-DF2's tests of this slab with Cl, CO and an adatom, a finer k-mesh than the energies' moved an energy of adsorption by up to 0.01 eV (0.7%), a wider cell (where the site was the same) by 0.01 eV (0.6%), and more held layers by 0.04 eV (2.3%), where the percentages are of those energies' mean size.", "method": "Plane-wave PAW DFT. rev-vdW-DF2 made the structures and vibrations, from starts that learned potentials proposed, and r²SCAN+rVV10, optB88-vdW and RPBE are single points on those structures. optB88-vdW is close kin to rev-vdW-DF2, so their agreement shows little, and RPBE has no dispersion, so it binds large fragments too weakly. A star marks what is adsorbed. Each fragment is alone in its cell on a clean face, where a film that grows is crowded and rough. Energies are electronic, with no zero-point energy unless they say so. The slab is Al66Ta18, with its lowest 48 atoms held, in a cell of 1.40 nm² by 25 Å, with a dipole correction. Its k-mesh is 2×2 shifted for structures and 3×3 for energies, which are extrapolated from a Gaussian smearing of 0.2 eV. Each energy had a search for lower electronic states. rev-vdW-DF2's also tested for a magnet, and the other methods have spin only where it found one. Free molecules and solids were relaxed in rev-vdW-DF2 too, in cells and meshes of their own, and each method has one cutoff for them and the slab. Atoms count as bonded within 1.22 times the sum of their covalent radii plus 0.1 Å, and hollows of different stacking aren't told apart. Wavenumbers are with the slab held still, so by the reduced mass the stretch of a bond to one of its atoms is too low, by up to about half where that atom is much the lighter.", "search": "The learned potential PET-MAD relaxed 40 starts, which were made by docking it at random sites. It then tried 16 changes to the lowest. Another learned potential relaxed 96 more starts. DFT relaxed 4 of the proposed structures.", "known_errors": ["Against 9 binding energies of H, O and small molecules on Ru, Rh and Ir, derived from measurements, the mean absolute error was 0.33 eV (29% of the mean size) in rev-vdW-DF2, 0.49 (43%) in r²SCAN+rVV10, 0.33 (29%) in optB88-vdW and 0.29 (25%) in RPBE. In rev-vdW-DF2, all of them were too strong. RPBE's error is mostly that of NH₃ and two alkanes, which it binds too weakly or not at all. In rev-vdW-DF2, 7 differences between them of over 0.2 eV (0.61 on average) were 25% off, and 100% had the right sign. So rev-vdW-DF2 missed our pass mark (0.2 eV and 25%, with differences under 50% off and 85% right in sign). Trends between faces are barely tested. No measured case had a halogen, a precursor or a large ligand, or was on Mo or a compound.", "A random 75 early fragments were searched again, about three times as hard and from another seed. In rev-vdW-DF2 that found a state over 0.1 eV lower (3% of a mean formation energy) in 6 of them, by at most 0.8 eV. The larger ones among them had had about 50 to 65 starts on PET-MAD, where later ones have 112."], "formation_energy_eV": {"reaction": "2 CH4(g) → CHC* + 3.5 H2(g)", "rev-vdW-DF2": 3.26, "r²SCAN+rVV10": 3.6, "optB88-vdW": 3.22, "RPBE": 3.83, "range": "0.61 eV, 18% of their mean size (0.38 eV without RPBE)", "signs": "agree"}, "in_rev-vdW-DF2": {"bonded": "C to 2 Al and 1 Ta; C to 2 Al", "bonds_to_the_slab_Å": {"C1–Ta(s)": [2.02], "C1–Al(s)": [2.16, 2.16], "C2–Al(s)": [2.09, 2.09]}, "own_bonds_Å": {"C1–C2": 1.36, "C2–H3": 1.09}, "bader_charge_e": -1.97, "bader_charges_e": {"C1": -1.12, "C2": -0.93, "H3": 0.08}, "work_function_eV": {"clean": 4.01, "with_it": 3.91}, "d_band_centre_of_the_bonded_atoms_when_clean_eV": 0.47, "largest_move_of_a_slab_atom_Å": 0.24, "wavenumbers_cm-1": "294 319 423 454 478 630 844 1350 3053", "poses_and_their_eV_above_it_on_the_structures_mesh": [["C to 2 Al and 1 Ta; C to 2 Al", 0.0], ["C to 3 Al and 1 Ta; C to 2 Al and 1 Ta", 0.18], ["C to 2 Al and 1 Ta (×2)", 0.21]], "structure_Å": "C1 0.00 0.00 0.66; C2 0.00 1.03 1.55; H3 0.00 1.05 2.64; Ta(s) 0.00 -0.79 -1.20; Al(s) -1.47 1.49 0.14; Al(s) 1.47 1.49 0.14"}, "run_times": ["a search for a fragment's poses with the learned potential PET-MAD (87 atoms): 129 s on 16 vCPUs (AMD EPYC).", "relaxations with a learned potential, and not DFT (87 atoms): 12 s on one shared H100.", "rev-vdW-DF2 relaxation of a slab, 5 runs (84 to 87 atoms): 35 to 236 s each on 16 vCPUs (AMD EPYC, Intel Xeon).", "rev-vdW-DF2 single point on a slab, with a search for lower electronic states, 3 runs (84 to 87 atoms): 18 to 575 s each on 16 vCPUs (AMD EPYC, Intel Xeon).", "r²SCAN+rVV10 single point on a slab, with a search for lower electronic states, 2 runs (84 to 87 atoms): 126 to 191 s each on 16 vCPUs (AMD EPYC, Intel Xeon).", "optB88-vdW single point on a slab, with a search for lower electronic states, 2 runs (84 to 87 atoms): 29 to 46 s each on 16 vCPUs (AMD EPYC).", "RPBE single point on a slab, with a search for lower electronic states, 2 runs (84 to 87 atoms): 28 to 111 s each on 16 vCPUs (AMD EPYC, Intel Xeon).", "rev-vdW-DF2 force constants of an adsorbate by finite differences in the DFT code (87 atoms): 240 s on 16 vCPUs (AMD EPYC)."]}